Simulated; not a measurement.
{"formula": "BaSn(SO4)2", "space_group": "P-3", "property": "phonon spectrum", "method": {"name": "harmonic phonons by finite displacements in r²SCAN", "program": "Our DFT code for the forces and phonopy 4.13 for the interpolation, with our own scripts for the force constants and sums", "known_error": "In our tests of r²SCAN, 11 of 136 crystals with a measured structure had an imaginary mode, and in 7 crystals whose lowest mode was at 20i to 73i cm⁻¹, VASP's lay within 9 cm⁻¹ of it."}, "notes": ["The force constants are from frozen waves at 4 distinct wavevectors, on a superlattice that is at least 10 Å across.", "The LO–TO splitting is from Born charges and ε∞ found by perturbation theory in our DFT code with r²SCAN.", "The optical frequencies at Γ are without the shift of the longitudinal modes.", "The zone's boundary is listed only where a wave doubles the cell.", "The dispersion's lines are in the reciprocal axes of the conventional cell, and run from Γ up to the wave that doubles the primitive cell. A point with * is interpolated, which is least sure for the lowest branches, and can make a real mode imaginary. At ζ = 0 the longitudinal modes have their shift for that direction.", "A negative frequency is an imaginary one.", "The values leave out spin–orbit coupling.", "The remaining notes are on the crystal's structure and ground state.", "The gap in r²SCAN is typically 20 to 30% too narrow, by our tests."], "caution": "Some of these results are doubtful; see the notes after them.", "structure": {"cell": {"a": 5.154, "c": 8.264}, "sites": [["Ba", "1a", 0, 0, 0], ["Sn", "1b", 0, 0, 0.5], ["S", "2d", "1/3", "2/3", 0.2274], ["O", "2d", "1/3", "2/3", 0.0482], ["O", "6g", 0.0926, 0.3704, 0.2849]], "relaxed_in": "r²SCAN", "starting_structure": "a calculated one from the Alexandria database"}, "values": {"has_imaginary_modes": true, "most_imaginary_frequency_cm-1": -58, "most_imaginary_at": "M", "highest_frequency_cm-1": 1174, "optical_frequencies_at_gamma_cm-1": [-18, -18, 69, 69, 88, 88, 92, 109, 114, 114, 120, 168, 170, 170, 204, 429, 429, 440, 440, 592, 602, 602, 605, 607, 607, 973, 980, 1042, 1042, 1073, 1073, 1097, 1165], "highest_longitudinal_frequency_at_gamma_cm-1": 1170, "frequencies_at_zone_boundary_cm-1": {"M": [-58, 13, 36, 66, 78, 85, 86, 90, 104, 113, 115, 117, 127, 136, 148, 160, 170, 189, 428, 433, 435, 446, 594, 594, 605, 607, 608, 617, 973, 976, 1050, 1072, 1079, 1109, 1116, 1174], "L": [-18, 25, 46, 47, 59, 77, 82, 91, 101, 108, 116, 128, 136, 140, 155, 156, 162, 182, 428, 436, 438, 441, 593, 594, 605, 607, 610, 616, 972, 977, 1051, 1078, 1081, 1108, 1111, 1164], "A": [34, 34, 41, 41, 80, 81, 89, 89, 93, 93, 118, 122, 122, 140, 140, 145, 209, 239, 434, 434, 435, 435, 604, 604, 604, 605, 605, 605, 977, 980, 1043, 1043, 1072, 1072, 1165, 1170]}, "dispersion_cm-1": {"(ζ, 0, 0)": {"ζ = 0": [-18, 0, 0, 0, 26, 69, 71, 88, 88, 92, 109, 114, 120, 168, 170, 170, 203, 204, 429, 431, 440, 440, 592, 602, 605, 607, 607, 610, 973, 980, 1042, 1073, 1073, 1097, 1165, 1167], "ζ = 1/4*": [-33, 32, 38, 53, 64, 71, 77, 81, 98, 107, 117, 123, 132, 143, 150, 158, 186, 196, 432, 434, 437, 440, 591, 594, 602, 608, 611, 617, 972, 977, 1049, 1068, 1079, 1101, 1141, 1173], "ζ = 1/2": [-58, 13, 36, 66, 78, 85, 86, 90, 104, 113, 115, 117, 127, 136, 148, 160, 170, 189, 428, 433, 435, 446, 594, 594, 605, 607, 608, 617, 973, 976, 1050, 1072, 1079, 1109, 1116, 1174]}, "(ζ, ζ, 0)": {"ζ = 0": [-18, 0, 0, 0, 26, 69, 71, 88, 88, 92, 109, 114, 120, 168, 170, 170, 203, 204, 429, 431, 440, 440, 592, 602, 605, 607, 607, 610, 973, 980, 1042, 1073, 1073, 1097, 1165, 1167], "ζ = 1/3*": [-44, -16, -16, 70, 70, 81, 81, 83, 98, 117, 117, 126, 133, 140, 140, 163, 163, 191, 432, 433, 433, 443, 594, 594, 605, 609, 612, 612, 974, 974, 1066, 1076, 1076, 1112, 1112, 1158], "ζ = 1/2": [-58, 13, 36, 66, 78, 85, 86, 90, 104, 113, 115, 117, 127, 136, 148, 160, 170, 189, 428, 433, 435, 446, 594, 594, 605, 607, 608, 617, 973, 976, 1050, 1072, 1079, 1109, 1116, 1174]}, "(0, 0, ζ)": {"ζ = 0": [-18, -18, 0, 0, 0, 69, 69, 88, 88, 109, 114, 114, 120, 153, 170, 170, 204, 239, 429, 429, 440, 440, 602, 602, 604, 605, 607, 607, 977, 980, 1042, 1042, 1073, 1073, 1165, 1170], "ζ = 1/4*": [19, 19, 41, 41, 43, 70, 70, 92, 92, 104, 115, 115, 118, 149, 159, 159, 207, 239, 431, 431, 438, 438, 603, 603, 604, 605, 606, 606, 977, 980, 1042, 1042, 1072, 1072, 1165, 1170], "ζ = 1/2": [34, 34, 41, 41, 80, 81, 89, 89, 93, 93, 118, 122, 122, 140, 140, 145, 209, 239, 434, 434, 435, 435, 604, 604, 604, 605, 605, 605, 977, 980, 1043, 1043, 1072, 1072, 1165, 1170]}}, "density_of_states": {"bin_width_cm-1": 100, "percent_of_modes": [20, 26, 1, 0, 11, 6, 11, 0, 0, 6, 10, 7], "percent_imaginary": 3.1}, "mean_frequency_cm-1": null, "zero_point_energy_meV_per_atom": null, "vibrational_entropy_J_per_K_mol_atoms": null, "isochoric_heat_capacity_J_per_K_mol_atoms": null}, "ground_state": {"method": "r²SCAN", "program": "our DFT code", "energy_above_hull_meV_per_atom": 91, "magnetic_order": "none"}, "notes_on_the_results": {"notes": ["There are imaginary modes at 3 of the 4 wavevectors that were calculated. The lowest calculated mode is 58i cm⁻¹ at M. It has 40% of its kinetic energy on O, 31% on Sn, 17% on S and 12% on Ba, and moves the atoms mostly along c. O moves furthest. So the crystal would distort at 0 K, unless zero-point motion prevents it. Heat can make such a structure stable, which harmonic phonons can't show.", "The sums over the modes don't count as values, since they need every mode to be real. With every imaginary mode, which is 3.1% of all, taken as a real one of the same size, the sums over the zone give a mean frequency of 438 cm⁻¹, a zero-point energy of 81.5 meV per atom, and at 298 K an entropy of 25.4 and a heat capacity of 17.1 J/(K·mol of atoms). The lowest gap in the spectrum runs from 239 to 428 cm⁻¹."]}, "run_times": {"this_property": ["Our DFT code, r²SCAN single point, 15 runs (12 atoms, 72 k-points): 9 to 20 s each on 4 vCPUs (AMD EPYC), summing to 4.3 min.", "Our DFT code, r²SCAN single point, 45 runs (24 atoms, 36 k-points): 7 to 13 s each on 16 vCPUs (AMD EPYC), summing to 7.8 min.", "Our DFT code, r²SCAN DFPT permittivity and Born charges with their ground state (12 atoms, 48 k-points, further k-points of its own for the field's response): 12 s on 16 vCPUs (AMD EPYC).", "phonopy, phonon spectrum and thermal properties from given force constants (12 atoms): 6 s on 4 vCPUs (AMD EPYC).", "phonopy, phonon density of states from given force constants (12 atoms): 3 s on 4 vCPUs (AMD EPYC).", "phonopy, phonon dispersion from given force constants (12 atoms): 2 s on 4 vCPUs (AMD EPYC).", "Together these used 2.4 vCPU-hours."]}}